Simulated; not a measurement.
{"formula": "YAu3", "space_group": "Pmmn", "property": "relaxed structure and ground state", "method": {"name": "r²SCAN", "program": "ABINIT 10.8.3", "in_general": "The crystal is relaxed with density functional theory in ABINIT, a plane-wave PAW code, using r²SCAN, a meta-GGA functional, with spin. DFT starts from a learned potential's guess (PET-MAD or PET-OMat) where that lies near the starting structure, and from the starting structure too where the guess goes far. A few collinear magnetic orders are tried wherever a moment survives, and the relaxation keeps the starting symmetry unless such an order lowers it. All this is at 0 K, for perfectly ordered crystals, without zero-point energy, spin–orbit coupling, a Hubbard U or long-range dispersion forces. ABINIT's PAW files are the JTH set, which was made with PBE."}, "structure": {"origin_choice": 2, "cell": {"a": 5.021, "b": 6.2, "c": 5.103}, "sites": [["Y", "2a", 0.25, 0.25, 0.1568], ["Au", "2b", 0.25, 0.75, 0.1684], ["Au", "4e", 0.25, 0.5082, 0.6617]], "relaxed_in": "r²SCAN", "starting_structure": "a calculated one from the Materials Project", "before_relaxation": {"space_group": "Pmmn", "origin_choice": 2, "cell": {"a": 5, "b": 6.228, "c": 5.103}, "sites": [["Y", "2a", 0.25, 0.25, 0.1555], ["Au", "2b", 0.25, 0.75, 0.1691], ["Au", "4e", 0.25, 0.5077, 0.6614]]}}, "values": {"volume_Å3_per_atom": 19.86, "density_g_per_cm3": 14.21, "formation_energy_eV_per_atom": -0.766, "band_gap_eV": 0.0, "magnetic_order": "none"}, "notes_on_the_results": {"notes": ["Relaxed YAu₃: space group Pmmn, 8 atoms in the primitive cell, 19.86 Å³ per atom, 14.21 g/cm³", "Neighbours: Y has 12 Au at 2.99 to 3.10 Å [anticuboctahedron]. Au1 has 8 Au (2 at 2.93, 2 at 2.99 and 4 at 3.10 Å) and 4 Y (2 at 3.01 and 2 at 3.10 Å) [anticuboctahedron]. Au2 has 8 Au at 2.93 to 3.20 Å and 4 Y (1 at 2.99, 1 at 3.03 and 2 at 3.07 Å) [anticuboctahedron].", "Formation energy: −0.766 eV per atom, from hcp Y (space group P6_3/mmc, ferromagnetic in r²SCAN, unlike the real metal; the moments lower it by about 40 meV per atom) and fcc Au (space group Fm-3m).", "Magnetism: no moments. No lower state came from starting with parallel spins.", "Band gap (r²SCAN): none, so it is a metal. The density of states at the Fermi level, averaged over about 0.1 eV, is 0.33 per eV per atom."]}, "run_times": {"this_calculation": ["ABINIT, r²SCAN single point, 4 runs (8 atoms): from 1.7 min (36 k-points, spin-polarised, light settings) to 4.5 min (150 k-points, spin-polarised, light settings) on 16 vCPUs (AMD EPYC), summing to 13 min.", "The learned potential PET-OMat, finite-difference Hessian to precondition DFT's relaxation, 2 runs (8 atoms): 9 s each on 4 vCPUs (AMD EPYC).", "ABINIT, r²SCAN relaxation, 2 runs (8 atoms): 5.9 min (120 k-points, 4 steps) and 13 min (300 k-points, 3 steps) on 16 vCPUs (AMD EPYC).", "ABINIT, r²SCAN single point with band energies (8 atoms, 300 k-points, bands at 148 k-points): 4.2 min on 16 vCPUs (Intel Xeon).", "Together these used 9.6 vCPU-hours."]}}